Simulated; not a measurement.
{"formula": "TiO2", "space_group": "P4_2/mnm", "property": "surface energy and band edges", "of": {"face": "(1 0 1)", "termination": "O, with Ti at 0.76 Å beneath it as cut"}, "method": {"name": "r²SCAN on a slab, with HSE06 for the band edges that are marked so", "program": "dft", "known_error": "In our tests on ten faces, ionisation energies were on average 0.4 eV off in HSE06 and 0.8 in r²SCAN, and up to 1.1 and 1.7 too low (MgO), and seven faces' affinities 0.3 and 0.4 eV off on average, and up to 0.9 and 1.2; the surface energy is untested."}, "notes": ["The cut breaks 15.9 Ti–O (1.95 Å) bonds per nm², for the two new faces together.", "The slab is bare and stoichiometric. A learned potential (PET-OMat) chose its cut and starting positions, from which r²SCAN relaxed it, with its middle held. A reconstruction may have been missed.", "The remaining notes are on the crystal's structure and ground state.", "A real form can lie above another if it is made at high pressure or temperature. DFT can also misrank two forms, as r²SCAN puts rutile above anatase, and hcp Co above bcc.", "The gap in r²SCAN is typically 20 to 30% too narrow, by our tests."], "structure": {"cell": {"a": 4.597, "c": 2.953}, "sites": [["Ti", "2a", 0, 0, 0], ["O", "4f", 0.3046, 0.3046, 0]], "relaxed_in": "r²SCAN", "starting_structure": "a measured one from the Crystallography Open Database", "slab": {"atoms": 48, "thickness_A": 19.9, "surface_cell": {"a": 4.6, "b": 5.46, "gamma": 90.0}}}, "values": {"surface_energy_J_per_m2": 1.27, "ionisation_energy_eV": 6.95, "electron_affinity_eV": 4.73, "ionisation_energy_hse06_eV": 7.67, "electron_affinity_hse06_eV": 4.29, "gap_at_face_eV": 2.22, "tensile_surface_stress_averaged_over_directions_N_per_m": 0.4, "outer_atoms_move_out_from_slab_middle_A": {"O": -0.04}}, "measured": ["The measured ionisation energy is 8.2 eV, on the (110) face, by ultraviolet photoelectron spectroscopy (assessed by Kang and Hybertsen, arXiv:1006.4085, 2010).", "A measured value depends on the face, and on how clean and flat the surface was.", "Measured on TiO2 (rutile, P42/mnm): electron affinity 4 eV (single crystal, vacuum-reduced n-type, derived using Au work function 4.9 eV, Au Schottky barrier height).", "Measured on TiO2 (rutile, P42/mnm): electron affinity 4 eV.", "Measured on TiO2 (rutile, P42/mnm): electron affinity 4 eV (single crystal, derived from Au barrier height, assuming effective mass 9 m0, Au Schottky barrier).", "Measured on TiO2 (P42/mnm): ionisation energy 7.36 eV (single crystal, (001) face, photoelectron spectroscopy).", "Measured on TiO2 (P42/mnm): ionisation energy 8 eV ((110) face).", "Measured on TiO2 (rutile, P42/mnm): mean surface energy 2.2 J/m² (calorimetry).", "Measured on TiO2 (rutile, P42/mnm): mean surface energy 2.2 J/m² (surface enthalpy)."], "ground_state": {"method": "r²SCAN", "program": "dft", "energy_above_hull_meV_per_atom": 14, "magnetic_order": "none"}, "notes_on_the_results": {"notes": ["The remaining notes are on the crystal's structure and ground state.", "The crystal lies 14 meV per atom above another structure of this formula, a measured one (COD 7206075) in space group I4_1/amd."]}, "run_times": {"this_property": ["The learned potential PET-OMat, screening and relaxations of candidate slabs, 3 runs (at most 128 atoms): from 37 s (1 face) to 3.1 min (12 faces) on 16 vCPUs (Intel Xeon), summing to 4.8 min.", "r²SCAN relaxation in a fixed cell, 5 runs (cell with vacuum): from 14 s (30 atoms, 12 k-points, 4 steps) to 1.8 min (48 atoms, 12 k-points, 7 steps) on 16 vCPUs, summing to 4.4 min.", "r²SCAN relaxation in a fixed cell (18 atoms, 24 k-points, cell with vacuum, 8 steps): 2.3 min on 4 vCPUs (Intel Xeon).", "r²SCAN single point, 10 runs: from 4 s (6 atoms, 224 k-points) to 42 s (30 atoms, 28 k-points, cell with vacuum) on 4 vCPUs (Intel Xeon), summing to 3.3 min.", "r²SCAN single point, 2 runs (cell with vacuum): 31 s (42 atoms, 28 k-points) and 35 s (48 atoms, 20 k-points) on 16 vCPUs (Intel Xeon).", "r²SCAN single point with band energies, 3 runs (cell with vacuum): from 27 s (48 atoms, 20 k-points, bands at 28 k-points) to 62 s (42 atoms, 28 k-points, bands at 34 k-points) on 16 vCPUs, summing to 2.3 min.", "r²SCAN single point with band energies, 2 runs (6 atoms, bands at 1 k-point): 2 s (175 k-points) and 3 s (200 k-points) on 4 vCPUs (Intel Xeon).", "HSE06 single point with band energies (6 atoms, 200 k-points, bands at 3 k-points): 1.7 min on 16 vCPUs (Intel Xeon).", "HSE06 single point, 3 runs (cell with vacuum): from 30 s (18 atoms, 15 k-points) to 2.2 min (30 atoms, 9 k-points) on 16 vCPUs (AMD EPYC), summing to 3.7 min.", "Together these used 5.2 vCPU-hours.", "These runs were for 3 cuts of its faces together."]}}